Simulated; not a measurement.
{"formula": "InSe3", "space_group": "P1", "property": "band gap's change with temperature", "method": {"name": "the non-adiabatic theory of Allen, Heine and Cardona, with r²SCAN's electrons and harmonic phonons from displaced atoms in a supercell", "program": "VASP 6.6.1, with our DFT code for the Born charges and the electronic permittivity; UPET 0.3.1 for the learned potentials; phonopy 4.13.0 to test the phonons; and our own scripts for the force constants, the longest polar waves and Fröhlich's estimate", "known_error": "In our tests on tetrahedral group IV, III–V and II–VI semiconductors, 12 slopes near 300 K were typically 12% off measurement, mostly too gentle, and 15 zero-point shifts 40% off (most against the values in Miglio et al., arXiv:2011.12765), mostly too large in size, but other crystals may err far more: in LiH the method missed nearly all of the gap's measured fall from 0 to 300 K."}, "notes": ["Each shift, and each change of the cell, is from the static crystal, whose atoms are at rest. A band edge's shift is positive upward in energy. The edges' wave vectors are the ground state's, and a real or warm crystal may order its valleys otherwise. Excitons, spin–orbit coupling and the phonons' anharmonicity are left out.", "Any expansion would have been doubtful here, as the learned potential that gives it has no dispersion, which layers, chains and molecules need.", "The phonons were calculated in one supercell, of 96 atoms and with one wave vector for its electrons, and interpolated to a mesh of 18×14×8, with a correction for longer polar waves.", "A broadening of the levels by 20 meV leaves the polar phonons' part of the slope unsure by about 20%, and usually too steep.", "The interpolation has the atoms' dipoles but not their quadrupoles, which overstates the piezoelectric coupling to sound, and can steepen the gap's fall by a few hundredths of a meV/K.", "The vibrations are calculated without rVV10, in the cell that was relaxed with it.", "In our tests on layered HfS₂ and MoSe₂, the gap's fall from 0 to 300 K at a fixed lattice was a fifth and a half of the measured one (PMC9502516 and PMC8978178), and the expansion made both misses larger.", "Fröhlich's binding, αħω, is what the field of the polar phonons alone would give a carrier at its band edge, and is only for comparison. Its mass is the square of the mean of √m over directions and over the edge's bands, a polar phonon's energy from the edge.", "A band edge's k is in the reciprocal vectors of the cell that is given."], "caution": "Some of these results are doubtful; see the notes after them.", "values": {"slope_at_300_K_meV_per_K": null, "zero_point_shift_meV": null, "shift_at_300_K_meV": null, "change_from_0_to_300_K_meV": null, "band_gap_at_300_K_in_r²SCAN+rVV10_eV": null, "by_vibrations_at_a_fixed_lattice": {"slope_at_300_K_meV_per_K": -0.75, "zero_point_shift_meV": -83, "shift_at_300_K_meV": -267}, "valence_edge_at_a_fixed_lattice": {"at": "a point near k = (0.03, 0.41, −0.25)", "slope_at_300_K_meV_per_K": 0.4, "zero_point_shift_meV": 44, "shift_at_300_K_meV": 144}, "conduction_edge_at_a_fixed_lattice": {"at": "a point near k = (−0.01, 0.01, 0.31)", "slope_at_300_K_meV_per_K": -0.36, "zero_point_shift_meV": -38, "shift_at_300_K_meV": -124}, "frohlich_coupling": {"hole": 1.4, "electron": 0.78}, "frohlich_binding_meV": {"hole": 20, "electron": 10}, "frohlich_mass_m_e": {"hole": 1.4, "electron": 0.32}, "mean_electronic_permittivity": 8.1, "mean_static_permittivity": 12.0, "mean_polar_phonon_meV": 14, "mean_phonon_meV": 16, "rms_displacement_along_one_axis_pm": {"Se": {"0 K": 5.0, "300 K": 15.4}, "In": {"0 K": 4.6, "300 K": 15.6}}}, "structure": {"cell": {"a": 4.08, "b": 6.962, "c": 8.953, "alpha": 69.69, "beta": 78.94, "gamma": 77.81}, "sites": [["In", "1a", 0, 0, 0], ["In", "1a", 0.4384, 0.7102, 0.3878], ["Se", "1a", 0.03, 0.6368, 0.2178], ["Se", "1a", 0.0359, 0.0206, 0.7051], ["Se", "1a", 0.2864, 0.4695, 0.6763], ["Se", "1a", 0.3289, 0.1021, 0.3473], ["Se", "1a", 0.3964, 0.2156, 0.0603], ["Se", "1a", 0.8138, 0.7211, 0.724]], "relaxed_in": "r²SCAN+rVV10", "starting_structure": "a calculated one from the Alexandria database"}, "ground_state": {"method": "r²SCAN+rVV10", "program": "our DFT code", "energy_above_hull_meV_per_atom": 63, "band_gap_eV": 0.9, "magnetic_order": "none"}, "notes_on_the_results": {"notes": ["The crystal distorts, or has imaginary modes at rest or under a slight strain, in the learned potential PET-OMAD, which relaxes the structure in place of DFT.", "The thermal expansion is left out, since in the learned potential PET-MAD, which relaxes the structure in place of DFT, the crystal's phonons, averaged over its pulls and pushes, have an imaginary mode of 16i cm⁻¹.", "It may be unstable, or turn so under a slight strain, but a potential can also invent such a mode.", "Without the expansion there are no totals, and the values at a fixed lattice aren't those of a real crystal.", "Halving that mesh moves the shifts at 0 and 300 K by 11 and 7 meV, and the slope by 0.07 meV/K.", "Another valley lies close to the valence edge, and may shift differently.", "The valence edge's shift was taken 0.05 Å⁻¹ from it, at the nearest point that the sums' meshes hold, which makes it less sure.", "The conduction edge's shift was taken 0.04 Å⁻¹ from it, at the nearest point that the sums' meshes hold, which makes it less sure.", "In VASP's runs for the vibrations, the gap between the wave vectors of the ground state's edges is 0.93 eV before any shift.", "The modes that slide and bend the layers are therefore rough, and so is the slope, which they feed.", "The remaining notes are on the crystal's structure and ground state.", "At its size, the gap in r²SCAN+rVV10 is typically 20 to 40% too narrow, by our tests, and can be under half the real one."]}, "run_times": {"this_property": ["Our DFT code, r²SCAN single point (8 atoms, 112 k-points): 24 s on 4 vCPUs (AMD EPYC).", "Our DFT code, r²SCAN DFPT permittivity and Born charges with their ground state (8 atoms, 112 k-points, further k-points of its own for the field's response): 7 s on one H100 GPU.", "The learned potential PET-OMAD, relaxation, and quasi-harmonic phonons in supercells (8-atom unit cell): 85 s on 4 vCPUs (AMD EPYC).", "The learned potential PET-MAD, relaxation, and quasi-harmonic phonons in supercells (8-atom unit cell): 2.0 min on 4 vCPUs (AMD EPYC).", "Our DFT code, r²SCAN+rVV10 single point with band energies, 4 runs (8 atoms, 48 k-points): from 9 s (bands at 1 k-point) to 13 s (bands at 7 k-points) on 4 vCPUs, summing to 42 s."]}}